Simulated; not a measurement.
{"formula": "NaTl2Br3", "space_group": "Immm", "property": "band gap", "method": {"name": "HSE06, without phonons or spin–orbit coupling, but for the values that name the coupling", "program": "dft", "known_error": "In our tests on ten halides of Tl or Pb, HSE06 without spin–orbit coupling missed the measured gap by 0.3 eV on average, either way."}, "notes": ["HSE06's band edges were sought on its k-mesh, at points where the ground state's bands lie at or near their edges, and where its own levels pointed to a narrower gap. So a place that symmetry doesn't fix is usually taken from those bands, and is only rough.", "The change that spin–orbit coupling makes to the gap is from HSE06 made self-consistent with it.", "In our tests on five halides of Tl or Pb, HSE06's gap with the coupling was 0.4 to 1.0 eV narrower than the measured one.", "Coordinates of k are in the reciprocal axes of the conventional cell."], "values": {"band_gap_eV": 3.01, "gap_type": "indirect", "valence_top_at": "near k = (0, 0.54, 0)", "conduction_bottom_at": "zone-boundary point k = (0.5, 0.5, 0)", "least_direct_gap_eV": 3.37, "least_direct_gap_at": "zone-boundary point k = (0.5, 0.5, 0)", "band_gap_with_spin_orbit_eV": 2.77, "least_direct_gap_with_spin_orbit_eV": 3.14}, "structure": {"cell": {"a": 4.333, "b": 6.415, "c": 13.996}, "sites": [["Na", "2a", 0, 0, 0], ["Tl", "4i", 0, 0, 0.3285], ["Br", "2d", 0.5, 0, 0.5], ["Br", "4j", 0.5, 0, 0.1423]], "relaxed_in": "r²SCAN+rVV10", "starting_structure": "a calculated one from the Alexandria database"}, "ground_state": {"method": "r²SCAN+rVV10", "program": "dft", "energy_above_hull_meV_per_atom": 37, "band_gap_eV": 2.57, "band_gap_with_spin_orbit_eV": 2.34, "magnetic_order": "none"}, "run_times": {"this_property": ["HSE06 single point with band energies, 2 runs (6 atoms): 8 s (48 k-points, bands at 5 k-points) and 15 s (32 k-points, bands at 1 k-point) on 16 vCPUs.", "HSE06+SOC single point with band energies (6 atoms, 32 k-points, bands at 1 k-point): 29 s on 16 vCPUs (Intel Xeon).", "Together these used 14 vCPU-minutes."]}}